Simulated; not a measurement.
{"formula": "SrCr6S8", "space_group": "R-3", "property": "magnetic ground state among collinear orders", "method": {"name": "r²SCAN", "program": "dft", "known_error": "On metals of V to Ni other than oxides and halides in our tests, it told rightly whether a magnet has a net moment or is an antiferromagnet in 82 of 96, made strong magnets' net moments 14% too large on average, and gave moments to 13 of 22 that have no magnetic order. Its competing phases and elements may have used any of our builds. Put on one zero, their energies agreed within 0.13 meV per atom in nine of ten, but about one magnetic run in fifty ended in another state."}, "notes": ["The moments are spins alone, and a site's is that within a sphere whose radius is about 0.4 of its atom's shortest bond.", "Plain r²SCAN's moments in the antiferromagnetic metals that we tested were about right where the measured ones are large, but 1 to 2 μB too high where those are about 2 μB or less. Plain r²SCAN also gives moments, small or large, to many metals that have no magnetic order.", "r²SCAN's large moments on Cr made several metals' volumes over 5% too large in our tests.", "r²SCAN puts the magnetic metals Cr, Fe and Co too low in energy beside many of their compounds, so this crystal's energy above the hull may be too high."], "caution": "Some of these results are doubtful; see the notes after them.", "structure": {"cell": {"a": 9.285, "c": 11.37}, "sites": [["Sr", "3a", 0, 0, 0], ["Cr", "18f", 0.018, 0.1924, 0.3947], ["S", "6c", 0, 0, 0.2558], ["S", "18f", 0.0212, 0.388, 0.2511]], "relaxed_in": "r²SCAN", "starting_structure": "a calculated one from the Alexandria database"}, "values": {"magnetic_order": "antiferromagnetic", "kind_of_order_is_decided_in_this_method": true, "net_moment_μB_per_formula_unit": 0.0, "site_moments_μB": {"Cr": [2.88, -2.88, 2.77, -2.77, 2.68, -2.68]}, "list_of_orders": [{"order": "the ground state's order (spins opposed in 2/3 of the Cr–Cr pairs at 2.94 Å, all at 3.09 Å and 1/3 at 4.52 Å)", "energy_meV_per_magnetic_atom": -148}, {"order": "spins opposed in 2/3 of the Cr–Cr pairs at 2.94 Å, 2/3 at 3.09 Å and none at 4.52 Å", "energy_meV_per_magnetic_atom": -136}, {"order": "spins opposed in 2/3 of the Cr–Cr pairs at 2.94 Å, 1/3 at 3.09 Å and 2/3 at 4.52 Å", "energy_meV_per_magnetic_atom": -124}, {"order": "spins opposed in 2/3 of the Cr–Cr pairs at 2.94 Å, none at 3.09 Å and 2/3 at 4.52 Å", "energy_meV_per_magnetic_atom": -116}, {"order": "parallel spins", "energy_meV_per_magnetic_atom": 0}]}, "ground_state": {"method": "r²SCAN", "program": "dft", "energy_above_hull_meV_per_atom": 29}, "notes_on_the_results": {"notes": ["By their coarse meshes of k-points, the list's energies can be several meV off.", "Spins are opposed in 2/3 of the Cr–Cr pairs at 2.94 Å and in 2/3 at 2.96 Å.", "This is the lowest state found from 29 collinear starts. The list's distances and energies, per Cr, are from rougher runs with fewer k-points, on one structure close to the final one. With the two compared states relaxed and with the full k-points, this state lies 129 meV per Cr below parallel spins. The list leaves out further states, from −96 up.", "In its magnetic order, a distortion strains the crystal by up to 0.8% and shifts atoms by up to 0.06 Å, which is averaged out in the structure that is given. Before that averaging, 1/3 of Cr has 5 S at 2.34 to 2.42 Å, 1/3 has 5 S at 2.33 to 2.48 Å and 1/3 has 5 S at 2.32 to 2.50 Å.", "The ground state's bands, in r²SCAN, touch or overlap only slightly, and that functional can close a real gap."]}}